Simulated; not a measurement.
{"formula": "K2FeF5", "space_group": "Pnma", "property": "magnetic ground state among collinear orders", "method": {"name": "r²SCAN+U (U = 2.5 eV on Fe)", "program": "dft", "known_error": "On oxides and halides with a U in our tests, it told rightly whether a magnet has a net moment or is an antiferromagnet in 158 of 184, missed measured ordered moments by 0.3 μB on average, and gave an order to 10 of 11 that really have none. Its competing phases and elements may have used any of our builds. Put on one zero, their energies agreed within 0.13 meV per atom in nine of ten, but about one magnetic run in fifty ended in another state."}, "notes": ["The moments are spins alone, and a site's is that within a sphere whose radius is about 0.4 of its atom's shortest bond.", "A label such as F2 counts that element's sites, in the structure's order.", "In our tests on five chlorides and bromides, the gap in r²SCAN with a U was up to 1.5 eV too narrow. We have tested no fluoride, whose gap may be several eV too narrow."], "caution": "Some of these results are doubtful; see the notes after them.", "structure": {"cell": {"a": 7.326, "b": 5.662, "c": 11.519}, "sites": [["K", "4c", 0.0171, 0.25, 0.223], ["K", "4c", 0.3417, 0.25, 0.9152], ["Fe", "4c", 0.3279, 0.25, 0.5632], ["F", "4a", 0, 0, 0], ["F", "4c", 0.2197, 0.25, 0.4098], ["F", "4c", 0.4761, 0.25, 0.6981], ["F", "8d", 0.1743, 0.0031, 0.6151]], "relaxed_in": "r²SCAN+U (U = 2.5 eV on Fe)", "starting_structure": "a measured one from the Crystallography Open Database"}, "values": {"magnetic_order": "antiferromagnetic", "kind_of_order_is_decided_in_this_method": true, "net_moment_μB_per_formula_unit": 0.0, "site_moments_μB": {"Fe": [4.02, -4.02], "F2": [0.09, -0.09], "F3": [0.11, -0.11], "F4": [0.12, -0.12]}, "list_of_orders": [{"order": "the ground state's order (spins opposed in all of the Fe–Fe pairs at 4.08 Å, all at 5.65 Å and none at 5.67 Å)", "energy_meV_per_magnetic_atom": -35}, {"order": "spins opposed in all of the Fe–Fe pairs at 4.08 Å, none at 5.65 Å and none at 5.67 Å", "energy_meV_per_magnetic_atom": -35}, {"order": "spins opposed in all of the Fe–Fe pairs at 4.08 Å, half at 5.65 Å and none at 5.67 Å", "energy_meV_per_magnetic_atom": -35}, {"order": "spins opposed in half of the Fe–Fe pairs at 4.08 Å, all at 5.65 Å and all at 5.67 Å", "energy_meV_per_magnetic_atom": -18.1}, {"order": "parallel spins", "energy_meV_per_magnetic_atom": 0}]}, "ground_state": {"method": "r²SCAN+U", "program": "dft", "energy_above_hull_meV_per_atom": 0}, "notes_on_the_results": {"notes": ["By their coarse meshes of k-points, the list's energies can be several meV off.", "Spins are opposed in all of the Fe–Fe pairs at 4.06 Å and in half at 5.66 Å. The spins form alternating (011) layers, 1.9 to 3.2 Å apart. The pairs that F bridges at over 140° are Fe–F–Fe at 4.06 Å (180°), all opposed.", "This is the lowest state found from 11 collinear starts. The list's distances and energies, per Fe, are from rougher runs with fewer k-points, on the structure relaxed from parallel spins. With the two compared states relaxed and with the full k-points, this state lies 36 meV per Fe below parallel spins. The list leaves out further states, from −18.1 up."]}}